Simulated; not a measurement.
{"formula": "GeSe", "space_group": "Pnma", "property": "Seebeck coefficient against doping and temperature", "of": {"carriers": "holes"}, "method": {"name": "Boltzmann equation at a constant relaxation time, on HSE06's bands with spin–orbit coupling, as our own script fitted them to its levels and r²SCAN's", "program": "The DFT code and BoltzTraP2 26.3.1", "known_error": "In our only tests with gaps over 1 eV in r²SCAN, on three oxides and TiCoSb, whose gaps reach 2.2 eV, it fell short of all 14 measured coefficients, typically by a third. Our checks add no k-points between the lines that a note describes, so a value can occasionally be off by several times what they show, above all where many bands cross near an edge, as in a supercell."}, "notes": ["Each mass is that of one parabolic band with as many holes and the same conductivity or Seebeck coefficient.", "The values without an axis are for grains of all orientations side by side.", "While one sign of carrier conducts, the coefficient depends on how the relaxation time changes with energy, and not on its length. The second set of values has scattering in proportion to the density of states, which in doped crystals missed measurements by more, nearly always falling short, and sometimes had the wrong sign.", "Doping only moves the Fermi level in the static crystal's bands, which is crude at 10²¹ per cm³. Phonon drag and polarons are left out, and whether the crystal can be so doped or so heated isn't calculated.", "The remaining notes are on the crystal's structure and ground state.", "A real form can lie above another if it is made at high pressure or temperature. DFT can also misrank two forms, as r²SCAN puts rutile above anatase, and hcp Co above bcc."], "caution": "The crystal's structure or ground state is in some doubt; see the notes after the results.", "structure": {"cell": {"a": 10.957, "b": 3.798, "c": 4.547}, "sites": [["Ge", "4c", 0.1242, 0.25, 0.1164], ["Se", "4c", 0.3518, 0.25, 0.9896]], "relaxed_in": "r²SCAN+rVV10", "starting_structure": "a measured one from the Crystallography Open Database"}, "values": {"net_doping_per_cm3": [1e+18, 1e+19, 1e+20, 1e+21], "seebeck_coefficient_microvolt_per_K": {"300 K": [539, 343, 169, 56], "600 K": [648, 450, 259, 100], "900 K": [698, 507, 312, 135]}, "seebeck_coefficient_with_scattering_by_density_of_states_microvolt_per_K": {"300 K": [474, 279, 109, 31], "600 K": [572, 374, 188, 59], "900 K": [624, 434, 242, 87]}, "seebeck_coefficient_by_axis_microvolt_per_K": {"a": {"300 K": [521, 326, 152, 48], "600 K": [628, 430, 241, 89], "900 K": [677, 489, 295, 125]}, "b": {"300 K": [551, 356, 182, 71], "600 K": [676, 479, 287, 123], "900 K": [734, 540, 343, 159]}, "c": {"300 K": [563, 367, 185, 48], "600 K": [653, 454, 259, 88], "900 K": [692, 499, 302, 119]}}, "conductivity_over_relaxation_time_1e18_per_ohm_m_s": {"300 K": [0.03, 0.3, 3.2, 33], "600 K": [0.032, 0.32, 3.3, 31], "900 K": [0.032, 0.32, 3.2, 30]}, "conductivity_over_relaxation_time_by_axis_1e18_per_ohm_m_s": {"a": {"300 K": [0.047, 0.47, 4.5, 37], "600 K": [0.043, 0.43, 4.2, 34], "900 K": [0.039, 0.38, 3.8, 32]}, "b": {"300 K": [0.02, 0.2, 2.2, 31], "600 K": [0.025, 0.25, 2.6, 32], "900 K": [0.028, 0.28, 2.9, 32]}, "c": {"300 K": [0.024, 0.25, 2.9, 30], "600 K": [0.03, 0.3, 3.1, 28], "900 K": [0.029, 0.29, 2.9, 26]}}, "undoped_seebeck_coefficient_microvolt_per_K": {"600 K": -635, "900 K": -422}, "undoped_seebeck_coefficient_with_scattering_by_density_of_states_microvolt_per_K": {"600 K": null, "900 K": -466}, "undoped_seebeck_coefficient_by_axis_microvolt_per_K": {"a": {"600 K": -807, "900 K": -562}, "b": {"600 K": -297, "900 K": -146}, "c": {"600 K": -449, "900 K": -335}}, "undoped_conductivity_over_relaxation_time_1e18_per_ohm_m_s": {"600 K": 2.8e-05, "900 K": 0.0042}, "undoped_conductivity_over_relaxation_time_by_axis_1e18_per_ohm_m_s": {"a": {"600 K": 4.9e-05, "900 K": 0.0069}, "b": {"600 K": 1.4e-05, "900 K": 0.0025}, "c": {"600 K": 2e-05, "900 K": 0.0032}}, "undoped_carriers_of_each_sign_per_cm3": {"600 K": 230000000000000.0, "900 K": 3.7e+16}, "fermi_level_below_the_valence_band_top_eV": {"300 K": [-0.09, -0.03, 0.05, 0.23], "600 K": [-0.24, -0.12, 0.01, 0.21], "900 K": [-0.42, -0.24, -0.06, 0.19]}, "conductivity_mass_in_electron_masses": {"300 K": [0.93, 0.93, 0.87, 0.87], "600 K": [0.87, 0.87, 0.86, 0.9], "900 K": [0.89, 0.89, 0.89, 0.94]}, "seebeck_mass_in_electron_masses": {"300 K": [1.4, 1.4, 1.6, 1.9], "600 K": [1.7, 1.7, 1.7, 1.8], "900 K": [1.7, 1.7, 1.7, 1.8]}, "highest_power_factor_over_relaxation_time_1e10_W_per_m_K2_s": {"300 K": 11, "600 K": 33, "900 K": 55}, "doping_at_that_power_factor_per_cm3": {"300 K": 4e+20, "600 K": 6e+20, "900 K": 8e+20}, "seebeck_coefficient_at_that_power_factor_microvolt_per_K": {"300 K": 92, "600 K": 130, "900 K": 148}, "with_a_coefficient_of_at_least_100_microvolt_per_K": {"highest_power_factor_over_relaxation_time_1e10_W_per_m_K2_s": {"300 K": 11}, "doping_at_that_power_factor_per_cm3": {"300 K": 3e+20}, "seebeck_coefficient_at_that_power_factor_microvolt_per_K": {"300 K": 101}}, "gap_of_these_bands_eV": 1.34}, "ground_state": {"method": "r²SCAN+rVV10", "program": "dft", "energy_above_hull_meV_per_atom": 29, "magnetic_order": "none"}, "notes_on_the_results": {"notes": ["The bands are r²SCAN's, corrected by a fit to HSE06's own levels at 42 k-points. Near the edges the fit misses a point that is left out of it by about 7 meV, on average.", "The bands have a gap of 1.34 eV, against a gap of 1.03 eV in r²SCAN with spin–orbit coupling.", "Within 0.3 eV of their top, the valence bands have maxima at Γ (one valley), at a point near k = (0, 0, 0.32) (2 valleys, 0.06 eV lower) and at a point near k = (0.5, 0, 0.39) (2 valleys, 0.19 eV lower). Here k is in the reciprocal axes of the conventional cell. Valleys with a barrier of under 15 meV between them count as one. Where two bands cross, the interpolation can make the crossing look like a valley.", "The sums count the calculated bands' states within 1.2 eV of the band edges, with BoltzTraP2's limit on the Fermi function's argument (fd._FD_XMAX) set to 60. For the second set, our script finds the mean squared velocity at each energy in bins of 0.005 meV, on up to eight randomly shifted k-meshes.", "BoltzTraP2 interpolated the bands from 2,077 k-points that symmetry leaves distinct, and misses further points near the edges by about 7 meV. The crystal's lattice planes lie up to 11.0 Å apart, so each k-point near a band edge was put on a line of 12 across the zone, at right angles to those planes. As a check, the sums were repeated with lines of half as many, and with a Fourier series that is smoother from one line to the next, each time with other random shifts. That changes the given tables of Seebeck coefficients and conductivities by 4% or less, with a coefficient's size taken as at least 86 μV/K and at most 500. Any that it changes by over 5%, or doesn't give, is null, as is an axis's coefficient wherever its conductivity is. So is any mass or power factor that rests on one, or itself changes by over 10%, or whose best doping isn't settled.", "The undoped values hang on the gap, and the coefficient above all on the assumption that electrons and holes have the same relaxation time. At 600 and 900 K they hold only for a perfect crystal, since a real one's defects can outnumber so few carriers. At 300 K so few carriers cross the gap that they aren't given.", "The highest power factor is sought among the dopings of 10¹⁷ to 10²¹ per cm³ that give the coefficient the carriers' own sign, and leave the Fermi level within 0.5 eV of the gap. At 300 K its coefficient is under 100 μV/K in size, so the carriers' own conduction of heat would leave a poor thermoelectric.", "The remaining notes are on the crystal's structure and ground state.", "The crystal lies 29 meV per atom above another structure of this formula, one from Alexandria in space group R-3m.", "At its size, the gap in r²SCAN+rVV10 is typically 20 to 40% too narrow, by our tests, and can be under half the real one."]}, "run_times": {"this_property": ["r²SCAN single point, 2 runs (8 atoms): 7 s (60 k-points) and 16 s (210 k-points) on 4 vCPUs (Intel Xeon).", "r²SCAN single point with band energies, 2 runs (8 atoms, 60 k-points): 18 s (bands at 11 k-points) and 35 s (bands at 84 k-points) on 4 vCPUs (Intel Xeon).", "r²SCAN+SOC single point with band energies, 23 runs (8 atoms, 60 k-points): from 16 s (bands at 16 k-points) to 3.3 min (bands at 112 k-points) on 16 vCPUs, summing to 34 min.", "r²SCAN+SOC single point with band energies (8 atoms, 60 k-points, bands at 8 k-points): 31 s on 4 vCPUs (AMD EPYC).", "Gaussian-process model of a hybrid's correction to the bands, 3 runs: 1 to 2 s each on 4 vCPUs, summing to 5 s.", "HSE06+SOC single point with band energies, 2 runs (8 atoms, 30 k-points, light settings): 4.0 min (bands at 12 k-points) and 13 min (bands at 18 k-points) on 16 vCPUs.", "BoltzTraP2, band interpolation and Boltzmann transport, 3 runs (8 atoms, 10 bands): from 50 s to 91 s (both of those: 2,077 irreducible k-points) on 4 vCPUs (AMD EPYC), summing to 3.6 min.", "BoltzTraP2, band interpolation and search for valleys (8 atoms, 10 bands, 631 irreducible k-points): 22 s on 4 vCPUs (AMD EPYC).", "Together these used 14 vCPU-hours."]}}